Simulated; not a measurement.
{"formula": "EuPd2Pt3", "space_group": "P6/mmm", "property": "orbital make-up of the electronic states", "method": {"name": "r²SCAN, with Löwdin's projections of the states", "program": "our DFT code", "known_error": "In our tests on 61 crystals, our DFT code and VASP agreed within 0.05 eV on a centre and 1 point on a share nine times in ten, but another choice of orbitals often changes a share by 10 to 60% of itself, and typically moves a centre by 0.1 eV, or by 0.3 for an early metal's d and 0.7 for a metal's p."}, "notes": ["Our DFT code projects the states on free atoms' orbitals, made orthogonal by Löwdin's method, and our own script averages over energy, so counts and shares are approximate.", "A shell's centre is the mean energy of the middle 80% of its filled states, over all its element's atoms, and its marks are the means around their 10% and 90% points. Its count includes its share of the bonds, so a formally empty shell has one too.", "Energies are from the Fermi level, and states are counted down to −12 eV, or −17 for Eu 5d. A shell may have gaps between its marks, so its centre is a mean and needn't be a level. Weight in a distant band can pull a mark far out, and the centre too.", "Densities of states are of both spins, and are converged to about 5%, except beside narrow peaks and in dips. Those at the Fermi level are averaged over about 0.1 eV, so beside a steep edge they take in its tail.", "The rest of the states lies in shells that aren't named, such as most elements' outer s, or in no orbital, as between the atoms. Most metals' empty p shells aren't projected on, so their neighbours' counts and shares take in part of that weight.", "The d shell of Eu is wide enough to take in part of the neighbours' states, so its weight in the filled states and at the Fermi level can be too high.", "These states are calculated without spin–orbit coupling, which would split Eu 4f and Pt 5d.", "The remaining notes are on the crystal's structure and ground state.", "r²SCAN puts Eu's filled 4f levels too high, which narrows the gap of a compound of divalent Eu or closes it, and its volume can be 5% too small. It also binds trivalent Eu too weakly, by about 0.6 eV for each Eu atom beyond its usual error, in our test against measurement.", "r²SCAN can choose the wrong magnetic order in a metal."], "caution": "The crystal's structure or ground state is in some doubt; see the notes after the results.", "structure": {"cell": {"a": 5.352, "c": 4.419}, "sites": [["Eu", "1a", 0, 0, 0], ["Pd", "2c", "1/3", "2/3", 0], ["Pt", "3g", 0.5, 0, 0.5]], "relaxed_in": "r²SCAN", "starting_structure": "a calculated one from the Open Quantum Materials Database"}, "values": {"filled_shells": {"Eu 5d": {"electrons_per_atom": 1.6, "centre_eV": -3.16, "lower_mark_eV": -5.7, "upper_mark_eV": -0.9}, "Eu 4f": {"electrons_per_atom": 6.8, "centre_eV": -0.31, "lower_mark_eV": -0.7, "upper_mark_eV": -0.1}, "Pd 4d": {"electrons_per_atom": 9.2, "centre_eV": -2.83, "lower_mark_eV": -5.0, "upper_mark_eV": -1.0}, "Pt 5d": {"electrons_per_atom": 8.9, "centre_eV": -3.19, "lower_mark_eV": -5.4, "upper_mark_eV": -1.0}}, "states_at_the_fermi_level_per_eV_per_atom": 1.25, "mean_states_per_eV_per_atom_in_ranges_from_the_fermi_level": {"−1.5 to 0 eV": 1.87, "−0.3 to 0 eV": 2.92, "0 to 0.3 eV": 0.87, "0 to 1.5 eV": 0.45}, "shares_at_the_fermi_level_percent": {"Eu 4f": 49, "Pt 5d": 28, "Pd 4d": 16, "Eu 5d": 2, "the rest": 5}, "states_at_the_fermi_level_per_eV_per_atom_of_its_element": {"Eu 5d": 0.12, "Eu 4f": 3.69, "Pd 4d": 0.59, "Pt 5d": 0.69}}, "ground_state": {"method": "r²SCAN", "program": "our DFT code", "energy_above_hull_meV_per_atom": 0, "magnetic_order": "antiferromagnetic", "kind_of_order_is_decided_in_this_method": false}, "notes_on_the_results": {"notes": ["Within 1.5 eV of the Fermi level the density of states, per eV and atom and averaged over about 0.1 eV, is highest (3.50) at −0.20 eV. It stays above half of that from −0.42 to −0.08 eV. Within 1.5 eV of the Fermi level it is lowest (0.24) at +1.20 eV.", "The remaining notes are on the crystal's structure and ground state.", "The magnetic order is undecided, since the lowest states are too close to rank with confidence."]}, "run_times": {"this_property": ["Our DFT code, r²SCAN single point with density of states (12 atoms, 8×8×8 k-mesh, 14×14×14 k-mesh for the density of states, spin-polarised): 1.9 min on 16 vCPUs (Intel Xeon)."]}}